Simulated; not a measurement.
{"material": "P-62m Pd₂Ge(10-10) on Pnma PtSi(011)", "family": "joints between two conductors", "design": {"substrate": "PtSi", "film": "Pd2Ge", "fit": 1}, "method": "One abrupt interface between two stoichiometric slabs in vacuum, at 0 K, with the film strained to the substrate. Indices are on the axes of each space group's standard setting. Each crystal was relaxed beforehand in r²SCAN+rVV10 in VASP. The learned potential PET-MAD ranked its faces and endings, and with D3 chose the arrangement, and but for magnetic metals and some other magnets set the film's thinning and inner displacements and each slab's far face, which DFT holds as they are. r²SCAN+rVV10 in our DFT code (PAW, 480 eV, dipole correction) relaxed up to 6 Å on each side of the interface, and the same atoms of each slab alone, for up to three pairs of endings. The values are those of the pair with the highest work of separation less the cost of its two cuts, which is the potential's less what the bare slabs gain in DFT.", "check_against_measurements": {"summary": "The works were compared with published values for 30 pairs. The 6 pairs of solid elements, whose values rest on estimated surface energies, were 0.27 J/m² off (root mean square), but the 24 of a metal on a carbide, nitride or boride, mostly measured as liquid drops and then raised by 28% (the median by which the solid metals' calculated surface energies exceed their liquids' measured surface tensions), were 1.3 J/m² too high on average, and their differences hardly beat predicting none (1.15 against 1.26 J/m²). The work functions of 41 faces, nearly all of elements, were 0.31 eV off, and 0.11 eV too low on average. Works between other compounds, and the distance, are unchecked. About a fifth of the library was added after this comparison: most of its magnets, ordered alloys and semimetals, every crystal of over 24 atoms, and those with Pr, Nd or a noble gas.", "properties": {"work of separation": {"bar": "missed, with an error in a change of 1.18 J/m², against a bar of 0.45 and 1.44 for predicting no change", "least_change_taken_as_resolved": "1.45 J/m²"}, "contact potential": {"bar": "missed, with an error in a change of 0.41 eV, against a bar of 0.30 and 0.82 for predicting no change", "least_change_taken_as_resolved": "0.45 eV"}}}, "warnings": ["Nothing tests how far the two crystals would react in time, or whether this interface could be grown. Other faces, endings or oxygen contents can give very different values."], "substrate": {"formula": "PtSi", "space_group": "Pnma", "lattice_lengths_A": [5.611, 3.606, 5.932], "face": "(011)", "cells_in_the_ending": 1, "outer_planes_before_relaxing": "Si₂, Pt₂ at 0.9 Å, Pt₂ at 1.2 Å, Si₂ at 2.1 Å", "on_the_relaxed_bare_face": "each element's outermost atom lies at a depth of 0.0 Å for Si and 0.9 Å for Pt", "bare_work_function_eV": 5.01}, "film": {"formula": "Pd2Ge", "space_group": "P-62m", "lattice_lengths_A": [6.668, 6.668, 3.485], "face": "(10-10)", "cells_in_the_ending": 1, "outer_planes_before_relaxing": "Pd, Ge at 0.4 Å, Pd at 0.7 Å, Pd at 2.0 Å", "on_the_relaxed_bare_face": "each element's outermost atom lies at a depth of 0.0 Å for Pd and 0.3 Å for Ge", "note": "The lattice lengths are the unstrained crystal's, and the bare levels the strained film's.", "bare_work_function_eV": 4.7}, "fit": "5 cells of Pd₂Ge(10-10) on 3 of PtSi(011), with [1-210] along [01-1], in 116.8 Å² and 186 atoms; the film is strained by +4.1% and −3.4% in the plane and −0.1% along its normal", "values": {"work_of_separation_J_per_m2": 2.58, "shortest_distance_across_A": 2.3, "contact_potential_eV": -0.31}, "standard_errors": {"work_of_separation_J_per_m2": 0.09, "contact_potential_eV": 0.04, "shortest_distance_across_A": 0.01}, "definitions": {"work_of_separation_J_per_m2": "The energy to part the interface into two relaxed slabs, with the film still strained.", "shortest_distance_across_A": "The shortest distance between an atom of the substrate and one of the film.", "contact_potential_eV": "The film's work function less the substrate's, on the bare faces that join.", "standard_errors": "Rough allowances for tied endings, a field in a slab, charge in r²SCAN's bands or a semimetal's gap on the k-mesh. They aren't statistical, and leave out the method's own error."}, "search": ["the learned potential PET-MAD, with D3's dispersion, relaxed 48 placings of 3 pairs of endings, and has a work of separation of 2.80 J/m² for this one", "PtSi ends, before relaxing and in one cell of its face, in Si₂, Pt₂ at 0.9 Å, Pt₂ at 1.2 Å, Si₂ at 2.1 Å", "Pd₂Ge ends, before relaxing and in one cell of its face, in Pd, Ge at 0.4 Å, Pd at 0.7 Å, Pd at 2.0 Å"], "other_endings": ["in the same DFT with Pd₂Ge ending in Pd, Ge at 0.3 Å, Pd at 0.7 Å, Pd₂Ge at 2.3 Å, which ranks 0.11 J/m² behind: contact potential −0.23 eV and work of separation 2.40 J/m², with a bare work function of 4.78 eV for Pd₂Ge and Pd–Si nearest across (its joined cell's furthest atom, of Pd, moved 0.57 Å)", "in the same DFT with Pd₂Ge ending in Pd₂Ge, Pd at 1.5 Å, Ge at 1.9 Å, Pd at 2.3 Å, which ranks 0.17 J/m² behind: contact potential −0.31 eV and work of separation 2.39 J/m², with a bare work function of 4.70 eV for Pd₂Ge and Pd–Si nearest across (its joined cell's furthest atom, of Pd, moved 0.36 Å)", "another pair of endings ties with the first, in this ranking or in the potential's alone, so its values could have come first"], "bonding": "shortest distance across 2.30 Å (Pd–Si, the film's atom first); contacts within 1.17 times their covalent radii and 0.7 Å of both atoms' shortest: Pd–Si 11.1 per nm² at 2.30–2.72 Å, Ge–Si 1.7 per nm² at 2.40–2.41 Å, Ge–Pt 2.6 per nm² at 2.58–2.70 Å, Pd–Pt 10.3 per nm² at 2.74–3.12 Å", "structure": {"cell_A": [[0.0, 6.942, 0.0], [-16.832, 0.0, 0.0], [0.0, 0.0, 35.84]], "symbols": "Si Si Pt Pt Pt Pt Si Si Si Si Pt Pt Pt Pt Si Si Si Si Pt Pt Pt Pt Si Si Si Si Pt Pt Pt Pt Si Si Si Si Pt Pt Pt Pt Si Si Si Si Pt Pt Pt Pt Si Si Si Si Pt Pt Pt Pt Si Si Si Si Pt Pt Pt Pt Si Si Si Si Pt Pt Pt Pt Si Si Si Si Pt Pt Pt Pt Si Si Si Si Pt Pt Pt Pt Si Si Si Si Pt Pt Pt Pt Si Si Pd Pd Ge Pd Ge Pd Pd Ge Pd Pd Pd Ge Pd Ge Pd Pd Ge Pd Pd Pd Ge Pd Ge Pd Pd Ge Pd Pd Pd Ge Pd Ge Pd Pd Ge Pd Pd Pd Ge Pd Ge Pd Pd Ge Pd Pd Pd Ge Pd Ge Pd Pd Ge Pd Pd Pd Ge Pd Ge Pd Pd Ge Pd Pd Pd Ge Pd Ge Pd Pd Ge Pd Pd Pd Ge Pd Ge Pd Pd Ge Pd Pd Pd Ge Pd Ge Pd Pd Ge Pd", "substrate_atoms": 96, "positions_from_the_learned_potential_A": [[-6.58, 3.05, 6.71], [-7.45, 6.52, 6.72], [-8.42, 1.65, 7.52], [-5.61, 5.12, 7.53], [-8.38, 4.51, 7.76], [-11.27, 1.03, 7.76], [-10.21, 3.09, 8.49], [-9.44, 6.56, 8.49], [-6.64, 4.79, 9.64], [-7.38, 1.32, 9.64], [-8.42, 3.37, 10.51], [-5.61, 6.84, 10.51], [-8.44, 6.26, 10.77], [-11.2, 2.78, 10.77], [-10.23, 4.84, 11.65], [-9.41, 1.37, 11.65], [-6.63, 6.57, 12.72], [-7.42, 3.12, 12.73], [-8.4, 5.2, 13.64], [-5.63, 1.69, 13.55], [-8.43, 1.13, 13.9], [-11.23, 4.56, 13.8], [-10.19, 6.6, 14.75], [-9.45, 3.18, 14.63], [-6.63, 1.39, 15.83], [-7.5, 4.85, 15.91], [-8.44, 6.73, 17.14], [-5.61, 3.51, 16.58], [-8.44, 2.67, 16.7], [-11.18, 6.3, 16.93], [-10.31, 1.46, 17.77], [-9.4, 4.57, 17.99], [-0.97, 3.05, 6.71], [-1.84, 6.52, 6.72], [-2.81, 1.65, 7.52], [-0.0, 5.12, 7.53], [-2.77, 4.51, 7.76], [-5.66, 1.03, 7.76], [-4.6, 3.09, 8.49], [-3.83, 6.56, 8.49], [-1.03, 4.79, 9.64], [-1.77, 1.32, 9.64], [-2.81, 3.37, 10.51], [-0.0, 6.84, 10.51], [-2.83, 6.26, 10.77], [-5.59, 2.78, 10.77], [-4.62, 4.84, 11.65], [-3.8, 1.37, 11.65], [-1.01, 6.58, 12.71], [-1.81, 3.1, 12.71], [-2.79, 5.17, 13.57], [-0.03, 1.7, 13.58], [-2.82, 1.1, 13.82], [-5.59, 4.56, 13.82], [-4.61, 6.64, 14.67], [-3.82, 3.16, 14.72], [-0.97, 1.41, 15.87], [-1.77, 4.91, 15.83], [-2.84, 0.03, 16.54], [-16.75, 3.54, 16.46], [-2.74, 2.84, 16.84], [-5.67, 6.37, 16.78], [-4.58, 1.44, 17.71], [-3.81, 4.94, 17.5], [-12.19, 3.05, 6.71], [-13.06, 6.52, 6.72], [-14.03, 1.65, 7.52], [-11.22, 5.12, 7.53], [-13.99, 4.51, 7.76], [-0.05, 1.03, 7.76], [-15.82, 3.09, 8.49], [-15.05, 6.56, 8.49], [-12.25, 4.79, 9.64], [-12.99, 1.32, 9.64], [-14.03, 3.37, 10.51], [-11.22, 6.84, 10.51], [-14.05, 6.26, 10.77], [-16.81, 2.78, 10.77], [-15.84, 4.84, 11.65], [-15.02, 1.37, 11.65], [-12.22, 6.56, 12.7], [-13.02, 3.09, 12.69], [-14.02, 5.17, 13.52], [-11.23, 1.66, 13.53], [-14.05, 1.1, 13.79], [-0.01, 4.61, 13.82], [-15.84, 6.65, 14.76], [-15.04, 3.18, 14.6], [-12.16, 1.33, 15.79], [-12.97, 4.87, 15.78], [-14.05, 6.91, 16.46], [-11.15, 3.45, 16.46], [-13.95, 2.76, 16.65], [-16.82, 6.39, 17.02], [-15.81, 1.64, 17.75], [-14.93, 4.87, 17.5], [-2.53, 5.25, 28.82], [-4.22, 0.72, 29.02], [-2.53, 2.55, 29.13], [-4.22, 3.4, 27.55], [-4.22, 5.97, 27.18], [-2.54, 1.21, 26.78], [-2.54, 4.61, 25.59], [-4.22, 2.46, 25.25], [-4.22, 6.87, 24.89], [-2.52, 1.73, 23.39], [-4.23, 4.05, 23.36], [-2.5, 5.83, 23.4], [-4.14, 6.9, 21.9], [-4.22, 2.4, 21.51], [-2.47, 4.4, 21.14], [-2.56, 0.8, 19.37], [-4.06, 5.78, 19.75], [-4.27, 3.23, 19.25], [-5.9, 5.25, 28.82], [-7.58, 0.72, 29.02], [-5.9, 2.55, 29.13], [-7.58, 3.4, 27.55], [-7.58, 5.97, 27.18], [-5.9, 1.21, 26.78], [-5.9, 4.61, 25.59], [-7.58, 2.46, 25.25], [-7.58, 6.87, 24.89], [-5.94, 1.73, 23.36], [-7.7, 4.04, 23.26], [-5.93, 5.89, 23.36], [-7.52, 6.91, 21.74], [-7.49, 2.48, 21.34], [-5.86, 4.63, 21.13], [-5.72, 0.83, 19.68], [-7.42, 5.97, 19.4], [-7.3, 3.43, 19.09], [-9.27, 5.25, 28.82], [-10.95, 0.72, 29.02], [-9.27, 2.55, 29.13], [-10.95, 3.4, 27.55], [-10.95, 5.97, 27.18], [-9.27, 1.21, 26.78], [-9.27, 4.61, 25.59], [-10.95, 2.46, 25.25], [-10.95, 6.87, 24.89], [-9.25, 1.64, 23.29], [-10.8, 4.04, 23.29], [-9.28, 5.99, 23.22], [-11.08, 6.86, 21.63], [-10.86, 2.38, 21.45], [-9.31, 4.76, 20.64], [-9.16, 1.12, 19.8], [-11.42, 5.69, 19.47], [-11.27, 3.11, 19.2], [-12.63, 5.25, 28.82], [-14.32, 0.72, 29.02], [-12.63, 2.55, 29.13], [-14.32, 3.4, 27.55], [-14.32, 5.97, 27.18], [-12.63, 1.21, 26.78], [-12.63, 4.61, 25.59], [-14.32, 2.46, 25.25], [-14.32, 6.87, 24.89], [-12.57, 1.75, 23.35], [-14.42, 4.05, 23.38], [-12.59, 5.81, 23.39], [-14.17, 6.87, 21.84], [-14.35, 2.36, 21.55], [-12.7, 4.38, 21.22], [-12.91, 0.71, 19.1], [-14.29, 5.66, 19.71], [-14.5, 3.13, 19.31], [-16.0, 5.25, 28.82], [-0.85, 0.72, 29.02], [-16.0, 2.55, 29.13], [-0.85, 3.4, 27.55], [-0.85, 5.97, 27.18], [-16.0, 1.21, 26.78], [-16.0, 4.61, 25.59], [-0.85, 2.46, 25.25], [-0.85, 6.87, 24.89], [-16.04, 1.63, 23.3], [-0.79, 4.0, 23.36], [-16.04, 5.97, 23.28], [-1.06, 6.86, 21.71], [-0.84, 2.38, 21.39], [-16.11, 4.66, 21.1], [-16.0, 0.72, 19.85], [-0.9, 5.73, 19.41], [-0.75, 3.16, 19.1]], "relaxed_positions_A": [[-6.58, 3.05, 6.71], [-7.45, 6.52, 6.72], [-8.42, 1.65, 7.52], [-5.61, 5.12, 7.53], [-8.38, 4.51, 7.76], [-11.27, 1.03, 7.76], [-10.21, 3.09, 8.49], [-9.44, 6.56, 8.49], [-6.64, 4.79, 9.64], [-7.38, 1.32, 9.64], [-8.42, 3.37, 10.51], [-5.61, 6.84, 10.51], [-8.44, 6.26, 10.77], [-11.2, 2.78, 10.77], [-10.23, 4.84, 11.65], [-9.41, 1.37, 11.65], [-6.63, 6.6, 12.73], [-7.41, 3.17, 12.73], [-8.39, 5.24, 13.66], [-5.65, 1.71, 13.55], [-8.45, 1.17, 13.88], [-11.22, 4.6, 13.81], [-10.19, 6.64, 14.74], [-9.46, 3.22, 14.65], [-6.62, 1.42, 15.86], [-7.49, 4.93, 15.95], [-8.37, 6.8, 17.26], [-5.61, 3.53, 16.58], [-8.42, 2.73, 16.69], [-11.1, 6.34, 16.93], [-10.26, 1.49, 17.78], [-9.39, 4.63, 18.04], [-0.97, 3.05, 6.71], [-1.84, 6.52, 6.72], [-2.81, 1.65, 7.52], [-0.0, 5.12, 7.53], [-2.77, 4.51, 7.76], [-5.66, 1.03, 7.76], [-4.6, 3.09, 8.49], [-3.83, 6.56, 8.49], [-1.03, 4.79, 9.64], [-1.77, 1.32, 9.64], [-2.81, 3.37, 10.51], [-0.0, 6.84, 10.51], [-2.83, 6.26, 10.77], [-5.59, 2.78, 10.77], [-4.62, 4.84, 11.65], [-3.8, 1.37, 11.65], [-1.0, 6.61, 12.71], [-1.81, 3.14, 12.72], [-2.76, 5.19, 13.58], [-0.05, 1.73, 13.58], [-2.82, 1.13, 13.82], [-5.57, 4.58, 13.82], [-4.58, 6.66, 14.67], [-3.83, 3.16, 14.73], [-0.97, 1.47, 15.89], [-1.77, 4.95, 15.87], [-2.81, 0.06, 16.59], [-16.76, 3.58, 16.48], [-2.76, 2.89, 16.86], [-5.63, 6.39, 16.77], [-4.57, 1.46, 17.74], [-3.82, 4.96, 17.55], [-12.19, 3.05, 6.71], [-13.06, 6.52, 6.72], [-14.03, 1.65, 7.52], [-11.22, 5.12, 7.53], [-13.99, 4.51, 7.76], [-0.05, 1.03, 7.76], [-15.82, 3.09, 8.49], [-15.05, 6.56, 8.49], [-12.25, 4.79, 9.64], [-12.99, 1.32, 9.64], [-14.03, 3.37, 10.51], [-11.22, 6.84, 10.51], [-14.05, 6.26, 10.77], [-16.81, 2.78, 10.77], [-15.84, 4.84, 11.65], [-15.02, 1.37, 11.65], [-12.22, 6.6, 12.71], [-13.03, 3.13, 12.71], [-14.01, 5.2, 13.53], [-11.26, 1.7, 13.54], [-14.07, 1.13, 13.79], [0.02, 4.65, 13.84], [-15.81, 6.69, 14.78], [-15.04, 3.2, 14.61], [-12.14, 1.38, 15.86], [-12.95, 4.95, 15.82], [-14.04, 6.99, 16.5], [-11.14, 3.5, 16.48], [-13.95, 2.85, 16.66], [-16.82, 6.45, 17.02], [-15.79, 1.69, 17.79], [-14.95, 4.94, 17.52], [-2.54, 5.22, 28.87], [-4.23, 0.7, 29.07], [-2.54, 2.53, 29.18], [-4.23, 3.38, 27.6], [-4.23, 5.94, 27.23], [-2.55, 1.19, 26.83], [-2.55, 4.58, 25.64], [-4.23, 2.43, 25.3], [-4.23, 6.85, 24.94], [-2.53, 1.69, 23.44], [-4.23, 3.99, 23.4], [-2.51, 5.79, 23.44], [-4.15, 6.88, 21.92], [-4.21, 2.38, 21.52], [-2.49, 4.39, 21.15], [-2.57, 0.84, 19.44], [-4.13, 5.82, 19.77], [-4.31, 3.26, 19.26], [-5.91, 5.22, 28.87], [-7.59, 0.7, 29.07], [-5.91, 2.53, 29.18], [-7.59, 3.38, 27.6], [-7.59, 5.94, 27.23], [-5.91, 1.19, 26.83], [-5.91, 4.58, 25.64], [-7.59, 2.43, 25.3], [-7.59, 6.85, 24.94], [-5.93, 1.67, 23.39], [-7.7, 3.98, 23.31], [-5.94, 5.85, 23.4], [-7.54, 6.88, 21.77], [-7.46, 2.43, 21.4], [-5.88, 4.58, 21.18], [-5.79, 0.89, 19.72], [-7.4, 5.92, 19.48], [-7.37, 3.4, 19.13], [-9.28, 5.22, 28.87], [-10.96, 0.7, 29.07], [-9.28, 2.53, 29.18], [-10.96, 3.38, 27.6], [-10.96, 5.94, 27.23], [-9.28, 1.19, 26.83], [-9.28, 4.58, 25.64], [-10.96, 2.43, 25.3], [-10.96, 6.85, 24.94], [-9.28, 1.6, 23.31], [-10.83, 3.99, 23.36], [-9.29, 5.94, 23.28], [-11.09, 6.85, 21.7], [-10.91, 2.37, 21.49], [-9.31, 4.75, 20.76], [-9.23, 1.14, 19.89], [-11.4, 5.68, 19.53], [-11.24, 3.12, 19.22], [-12.64, 5.22, 28.87], [-14.33, 0.7, 29.07], [-12.64, 2.53, 29.18], [-14.33, 3.38, 27.6], [-14.33, 5.94, 27.23], [-12.64, 1.19, 26.83], [-12.64, 4.58, 25.64], [-14.33, 2.43, 25.3], [-14.33, 6.85, 24.94], [-12.6, 1.7, 23.41], [-14.42, 4.0, 23.43], [-12.61, 5.79, 23.43], [-14.19, 6.85, 21.85], [-14.37, 2.35, 21.58], [-12.69, 4.37, 21.27], [-12.83, 0.7, 19.18], [-14.27, 5.67, 19.72], [-14.44, 3.14, 19.34], [-16.01, 5.22, 28.87], [-0.86, 0.7, 29.07], [-16.01, 2.53, 29.18], [-0.86, 3.38, 27.6], [-0.86, 5.94, 27.23], [-16.01, 1.19, 26.83], [-16.01, 4.58, 25.64], [-0.86, 2.43, 25.3], [-0.86, 6.85, 24.94], [-16.05, 1.59, 23.33], [-0.8, 3.94, 23.38], [-16.05, 5.93, 23.33], [-1.05, 6.84, 21.76], [-0.86, 2.35, 21.4], [-16.08, 4.61, 21.15], [-16.04, 0.79, 19.88], [-0.89, 5.75, 19.47], [-0.74, 3.2, 19.12]], "largest_force_eV_per_A": 0.061}, "run_times": ["structure search with the learned potential PET-MAD and D3 (186 atoms): 263 s on 16 vCPUs (AMD EPYC).", "r²SCAN+rVV10 relaxation of a slab in our DFT code, 7 runs (90 to 186 atoms): 170 to 1,100 s each on 16 vCPUs (AMD EPYC, Intel Xeon).", "r²SCAN+rVV10 single point of a slab in our DFT code, 7 runs (90 to 186 atoms): 106 to 1,087 s each on 16 vCPUs (Intel Xeon)."]}